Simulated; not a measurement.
{"formula": "Tl2MnTi2Se6", "space_group": "C2/m", "property": "relaxed structure and formation energy", "method": {"name": "r²SCAN+rVV10", "program": "our DFT code"}, "notes": ["A learned potential took the relaxation's first steps, and DFT finished it. No distortion of lower symmetry was looked for, except any that an order of spins or orbitals brings, so the crystal may be unstable against one.", "The values with spin–orbit coupling rest on a further run, with no atom moved and the spins started along c. All the others leave it out. In our tests on six compounds, our DFT code and VASP differed by 0.01 eV per atom on average in the coupling's effect on the formation energy.", "The hull is built from a list of measured and predicted phases of these elements, in the same method. Most of those were relaxed by a learned potential and then loosely by DFT, which in a few left the potential's cell as it was.", "In our tests the cohesive energies of 22 transition metals missed by 0.4 eV per atom on average, and a compound carries its elements' errors in proportion.", "Without spin–orbit coupling, which lowers free atoms of Tl, Pb, Bi and Po, the cohesive energy is too high.", "A label such as Se1 counts that element's sites, in the structure's order.", "Our list of phases has no other structure of this formula, so none was compared.", "r²SCAN+rVV10 can choose the wrong magnetic order, or give one to a crystal that really has none."], "caution": "Some of these results are doubtful; see the notes after them.", "structure": {"cell": {"a": 6.45, "b": 11.175, "c": 7.936, "beta": 105.26}, "sites": [["Tl", "4g", 0, 0.1632, 0], ["Mn", "2c", 0, 0, 0.5], ["Ti", "4h", 0, 0.3318, 0.5], ["Se", "4i", 0.2858, 0, 0.3091], ["Se", "8j", 0.2348, 0.1707, 0.6912]], "relaxed_in": "r²SCAN+rVV10", "before_relaxation": {"source": "a calculated one from the Alexandria database", "space_group": "C2/m", "cell": {"a": 6.443, "b": 11.268, "c": 8.099, "beta": 105.53}, "sites": [["Tl", "4g", 0, 0.1639, 0], ["Mn", "2c", 0, 0, 0.5], ["Ti", "4h", 0, 0.33, 0.5], ["Se", "4i", 0.2769, 0, 0.3149], ["Se", "8j", 0.2336, 0.1685, 0.6887]]}}, "values": {"formation_energy_eV_per_atom": -0.99, "energy_above_hull_meV_per_atom": 22, "cohesive_energy_eV_per_atom": 4.1, "band_gap_eV": 0.24, "gap_is_direct": false, "least_direct_gap_eV": 0.35, "density_g_per_cm3": 6.22, "volume_Å3_per_atom": 25.08, "magnetic_order": "ferromagnetic", "kind_of_order_is_decided_in_this_method": true, "net_moment_μB_per_formula_unit": 5.0, "formation_energy_with_spin_orbit_eV_per_atom": -0.964, "band_gap_with_spin_orbit_eV": 0.2, "dimensions_of_bonding": 3, "is_polar": false, "nearest_neighbours_Å": {"Ti–Se": 2.57, "Mn–Se": 2.65, "Tl–Se": 3.19}, "neighbours": {"Tl": "6 Se (2 at 3.19, 2 at 3.20 and 2 at 3.22 Å) and 3 Tl (1 at 3.65 and 2 at 3.76 Å)", "Mn": "6 Se (4 at 2.65 and 2 at 2.68 Å) [MnSe₆ octahedron]", "Ti": "6 Se (4 at 2.57 and 2 at 2.58 Å) [TiSe₆ octahedron]", "Se1": "2 Ti at 2.58 Å, 1 Mn at 2.68 Å and 2 Tl at 3.22 Å", "Se2": "2 Ti at 2.57 Å, 1 Mn at 2.65 Å and 2 Tl at 3.19 and 3.20 Å"}, "shortest_distances_of_other_pairs_Å": {"Ti–Ti": 3.71, "Mn–Ti": 3.71}, "lowest_mixture_of_other_formulas": [{"formula": "TiSe2", "space_group": "P-3m1", "share_of_atoms": 0.409, "formation_energy_eV_per_atom": -1.304, "structure_is_from": "the Materials Project"}, {"formula": "Tl4TiSe4", "space_group": "P2_1/c", "share_of_atoms": 0.409, "formation_energy_eV_per_atom": -0.757, "structure_is_from": "the Materials Project"}, {"formula": "MnSe", "space_group": "P6_3/mmc", "share_of_atoms": 0.182, "formation_energy_eV_per_atom": -0.93, "structure_is_from": "the Materials Project"}], "energy_above_that_mixture_meV_per_atom": 22}, "notes_on_the_results": {"notes": ["Through its 6 Se, Tl shares edges with 3 Tl, 2 Mn and 4 Ti, and corners with 2 Mn and 4 Ti. Through its 6 Se, Mn shares edges with 4 Tl and 6 Ti, and corners with 4 Tl. Through its 6 Se, Ti shares edges with 4 Tl, 3 Mn and 3 Ti, and corners with 4 Tl.", "The formation energy is relative to hcp Tl, antiferromagnetic δ-Mn (lower in r²SCAN+rVV10 than its usual form), ω-Ti (lower in r²SCAN+rVV10 than its usual form) and trigonal Se.", "The band gap is indirect, from the zone-boundary point k = (0.5, 0.5, 0) to a point near k = (0.59, 0.06, −0.3). Both edges of the gap belong to the majority spin. The least direct gap within one spin lies at the zone-boundary point k = (0.5, 0.5, 0). Here k is in the reciprocal axes of the conventional cell.", "Spin–orbit coupling changes the gap by at most a third, and on average narrows the direct gaps by under a third of the least one, so the bands are taken not to be inverted by it.", "Calculated moments can open a gap as narrow as this crystal's in one that is really a metal, as r²SCAN's do in TaSe₂, though a real gap may also be wider."], "on_the_method": {"known_error": "On compounds with a large volume per atom in our tests, it missed measured formation enthalpies by 0.06 eV per atom and volumes by 1.7% on average. Its competing phases and elements may have used any of our builds. Put on one zero, their energies agreed within 0.13 meV per atom in nine of ten, but about one magnetic run in fifty ended in another state."}}, "run_times": {"relaxation_and_ground_state": ["The learned potential PET-OMat, first guess at the structure, which DFT may not use (11 atoms): 8 s on 4 vCPUs (AMD EPYC).", "Our DFT code, r²SCAN+rVV10 single point, 2 runs (11 atoms, spin-polarised): 19 s (48 k-points, light settings) and 23 s (40 k-points) on 4 vCPUs (Intel Xeon).", "Our DFT code, r²SCAN+rVV10 single point, 9 runs (spin-polarised): from 10 s (22 atoms, 24 k-points, light settings) to 30 s (22 atoms, 30 k-points, light settings) on 16 vCPUs (Intel Xeon), summing to 2.6 min.", "Our DFT code, r²SCAN+rVV10 relaxation, 5 runs (spin-polarised): from 21 s (11 atoms, 192 k-points, 2 steps) to 2.1 min (44 atoms, 48 k-points, 3 steps) on 16 vCPUs (Intel Xeon), summing to 4.6 min.", "Our DFT code, r²SCAN+rVV10 relaxation, 2 runs (spin-polarised, 4 steps): 11 min (44 atoms, 45 k-points) and 13 min (22 atoms, 90 k-points) on 32 vCPUs.", "Our DFT code, r²SCAN+rVV10 single point, 2 runs (spin-polarised): 2.3 min (22 atoms, 90 k-points) and 8.0 min (44 atoms, 45 k-points) on 32 vCPUs.", "Our DFT code, r²SCAN+rVV10 single point with band energies, 4 runs (11 atoms, spin-polarised): from 12 s (48 k-points, bands at 16 k-points) to 25 s (192 k-points, bands at 167 k-points) on 16 vCPUs, summing to 77 s.", "Our DFT code, r²SCAN+rVV10+SOC single point with band energies, 2 runs (11 atoms, 48 k-points): 26 s (bands at 16 k-points) and 31 s (with a search for the band edges over many further k-points) on 16 vCPUs (Intel Xeon).", "Together these used 21 vCPU-hours."]}}